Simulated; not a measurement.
{"formula": "Y2Sc4S9", "space_group": "P-3c1", "property": "band gap under pressure", "method": {"name": "r²SCAN, from cells of slightly less and more volume with the shape and atoms relaxed, at 0 K", "program": "dft", "known_error": "In our tests of r²SCAN on nine mostly stiff crystals without moments, the gap's dE/d ln V was on average 1.0 eV from the measured one and its dE/dP 7 meV per GPa, though a soft crystal's error per GPa can be many times that."}, "notes": ["The remaining notes are on the crystal's structure and ground state.", "The gap in r²SCAN is typically 20 to 30% too narrow, by our tests."], "caution": "Some of these results are doubtful; see the notes after them.", "values": {"gap_slope_with_pressure_meV_per_GPa": -8.3, "gap_slope_with_log_volume_eV": 0.69, "least_direct_gap_slope_with_log_volume_eV": 0.47, "hydrostatic_bulk_modulus_GPa": 82.5}, "structure": {"cell": {"a": 6.603, "c": 17.906}, "sites": [["Y", "4c", 0, 0, 0.1485], ["Sc", "4d", "1/3", "2/3", 0.0118], ["Sc", "4d", "1/3", "2/3", 0.3191], ["S", "6f", 0.318, 0, 0.25], ["S", "12g", 0.0241, 0.3773, 0.9172]], "relaxed_in": "r²SCAN", "starting_structure": "a calculated one from the Alexandria database"}, "ground_state": {"method": "r²SCAN", "program": "dft", "energy_above_hull_meV_per_atom": 52, "band_gap_eV": 2.18, "magnetic_order": "none"}, "notes_on_the_results": {"notes": ["With 2% less and more volume (steps of 0.02 in ln V), and the shape and atoms relaxed, the pressure changes by +1.72 and −1.58 GPa, which is a bulk modulus of 82.5 GPa. Each 1% of volume changes a by 0.32% and c by 0.37%.", "The r²SCAN gap changes by −15 meV when squeezed and by +12 meV when stretched, so dE/d ln V is 0.69 eV and dE/dP is −8.3 meV per GPa.", "The least direct gap changes by −11 meV when squeezed and by +8 meV when stretched, so its dE/d ln V is 0.47 eV and its dE/dP is −5.7 meV per GPa.", "A slope of under 1 eV in the volume is within the method's error, so even its sign is unsure."]}, "run_times": {"this_property": ["r²SCAN relaxation in a fixed cell, 5 runs (30 atoms, 72 k-points): from 11 s (1 step) to 25 s (5 steps) on 16 vCPUs (AMD EPYC), summing to 90 s.", "r²SCAN single point with band energies, 3 runs (30 atoms, 36 k-points, bands at 15 k-points): 7 to 12 s each on 16 vCPUs (AMD EPYC), summing to 29 s.", "Together these used 32 vCPU-minutes."]}}